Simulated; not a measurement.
{"material": "InSb/Cd₀.₂₅Mg₀.₇₅Te on InSb(110)", "family": "junctions between semiconductors of different families", "design": {"substrate": "InSb", "face": "110", "first": "InSb", "second": "Cd0.25Mg0.75Te"}, "junction": "InSb/Cd₀.₂₅Mg₀.₇₅Te on InSb(110)", "substrate": "InSb", "face": "110", "method": "VASP. Each layer is strained to the substrate's lattice and relaxed in r²SCAN+rVV10. Its band edges are HSE06's, plus the shift that spin–orbit coupling gives the valence edge in r²SCAN. A superlattice of the two, relaxed in r²SCAN, lines them up. An alloy's conduction edge is the centre of its lowest unfolded valley. Its valence edge comes from the centre of its cell's three top levels, split again by the standard three-band formula, with its parents' calculated splitting under this strain and the cell's own strength of spin–orbit coupling.", "check_against_measurements": {"summary": "Against 14 measured junctions between families, the barrier for holes missed by 0.38 eV on average and by up to 0.75. Ten have germanium or its tin alloy as one side, six of them from one laboratory, and all ten steps came out too large in size. Only two join a III–V to a II–VI, and both came out about 0.2 eV too small. The other two, with silicon and copper chloride, came out 0.6 eV too small, and silicon-rich layers were left out of these rules after that was seen. Ten were measured on (001), where the offset depends on the interface's make-up, and all were calculated on (110). Barriers for electrons missed by 0.34 on average, their changes were no better than predicting none, and the gaps weren't scored.", "properties": {"barrier for holes": {"bar": "missed, with values 0.38 eV off on average against a bar of 0.34, though its error in a change is 0.17 where predicting no change has 0.49", "least_change_taken_as_resolved": "0.65 eV"}}, "failed": {"barrier for electrons": "an error in a change of 0.34 eV, against a bar of 0.17 and 0.33 for predicting no change"}}, "limits": "The atoms are at rest and the interfaces abrupt. Each layer is taken as coherent and uniform, whether or not it could be grown so. This method's gaps are mostly too small, by up to about 0.3 eV in cubic III–V compounds, 0.5 in cubic II–VI ones and 0.9 in ZnO, so it can close a narrow gap that is really open. Real interfaces between families mix and dope each other, which is left out. Against the centre of the top levels in cells of 256 atoms, in r²SCAN without spin–orbit coupling, an alloy's valence edge was mostly within 0.04 eV, but up to 0.12 too low in alloys of very unlike anions, whose highest, partly localised level lay up to 0.18 above it. The small cell also mixes the valleys, so the conduction edge can lie 0.3 eV above the cell's lowest level, and is then uncertain by about 0.1.", "definition": "A barrier is the step in energy that a carrier meets in passing from the first layer into the second, as the mean of the superlattice's two interfaces. For electrons it is the second layer's conduction edge less the first's, and for holes the first layer's valence edge less the second's.", "barriers_eV": {"HSE06": {"electrons": 1.024, "holes": 1.299}, "HSE06 with spin–orbit coupling": {"electrons": 1.024, "holes": 1.301}}, "alignment_as_calculated": "of type I, with both carriers in the first layer", "first_layer": {"material": "InSb", "cell": "four atoms", "unstrained_a_by_Vegards_law_A": 6.527, "mean_strain_in_plane_percent": 0.0, "strain_along_growth_axis_percent": 0.0, "mean_tensile_stress_in_plane_GPa": 0.0, "mean_bond_lengths_A": {"In–Sb": 2.826}, "band_gap_eV": {"HSE06": 0.308, "HSE06 with spin–orbit coupling": 0.077}, "HSE06_valleys_above_conduction_edge_eV": {"Γ": [-0.0], "L": [0.74, 0.74, 0.74, 0.74], "Δ": [1.42, 1.42, 1.42], "X": [1.55, 1.55, 1.55]}, "r2SCAN_splitting_of_top_two_valence_bands_eV": 0.0, "structure_before_relaxing": {"cell_A": [[4.615, 0.0, 0.0], [0.0, 6.527, 0.0], [0.0, 0.0, 4.615]], "symbols": ["In", "Sb", "In", "Sb"], "positions_A": [[0.0, 0.0, 1.154], [0.0, 1.632, 3.461], [2.308, 3.264, 3.461], [2.308, 4.895, 1.154]]}, "structure_after_relaxing": {"cell_A": [[4.615, 0.0, 0.0], [0.0, 6.527, 0.0], [0.0, 0.0, 4.615]], "symbols": ["In", "Sb", "In", "Sb"], "positions_A": [[0.0, 0.0, 1.154], [0.0, 1.632, 3.461], [2.308, 3.264, 3.461], [2.308, 4.895, 1.154]]}}, "second_layer": {"material": "Cd0.25Mg0.75Te", "cell": "one special quasirandom structure of 32 atoms", "unstrained_a_by_Vegards_law_A": 6.471, "mean_strain_in_plane_percent": 0.87, "strain_along_growth_axis_percent": -0.82, "mean_tensile_stress_in_plane_GPa": 0.6, "mean_bond_lengths_A": {"Cd–Te": 2.839, "Mg–Te": 2.802}, "band_gap_eV": {"HSE06": 2.631, "HSE06 with spin–orbit coupling": 2.403}, "HSE06_valleys_above_conduction_edge_eV": {"Γ": [0.0], "X": [0.77, 0.77, 0.78], "L": [0.82, 0.84, 0.91, 0.93], "Δ": [0.9, 0.9, 0.9]}, "splitting_of_top_two_valence_bands_from_its_parents_under_this_strain_eV": 0.058, "small_cells_own_highest_level_above_the_valence_edge_eV": -0.0, "structure_before_relaxing": {"cell_A": [[9.231, 0.0, 0.0], [0.0, 13.054, 0.0], [0.0, 0.0, 9.104]], "symbols": ["Cd", "Te", "Cd", "Te", "Mg", "Te", "Mg", "Te", "Mg", "Te", "Cd", "Te", "Mg", "Te", "Mg", "Te", "Mg", "Te", "Cd", "Te", "Mg", "Te", "Mg", "Te", "Mg", "Te", "Mg", "Te", "Mg", "Te", "Mg", "Te"], "positions_A": [[0.0, 0.0, 1.138], [0.0, 1.632, 3.414], [2.308, 3.264, 3.414], [2.308, 4.895, 1.138], [0.0, 0.0, 5.69], [0.0, 1.632, 7.966], [2.308, 3.264, 7.966], [2.308, 4.895, 5.69], [0.0, 6.527, 1.138], [0.0, 8.159, 3.414], [2.308, 9.79, 3.414], [2.308, 11.422, 1.138], [0.0, 6.527, 5.69], [0.0, 8.159, 7.966], [2.308, 9.79, 7.966], [2.308, 11.422, 5.69], [4.615, 0.0, 1.138], [4.615, 1.632, 3.414], [6.923, 3.264, 3.414], [6.923, 4.895, 1.138], [4.615, 0.0, 5.69], [4.615, 1.632, 7.966], [6.923, 3.264, 7.966], [6.923, 4.895, 5.69], [4.615, 6.527, 1.138], [4.615, 8.159, 3.414], [6.923, 9.79, 3.414], [6.923, 11.422, 1.138], [4.615, 6.527, 5.69], [4.615, 8.159, 7.966], [6.923, 9.79, 7.966], [6.923, 11.422, 5.69]]}, "structure_after_relaxing": {"cell_A": [[9.231, 0.0, 0.0], [0.0, 13.054, 0.0], [0.0, 0.0, 9.076]], "symbols": ["Cd", "Te", "Cd", "Te", "Mg", "Te", "Mg", "Te", "Mg", "Te", "Cd", "Te", "Mg", "Te", "Mg", "Te", "Mg", "Te", "Cd", "Te", "Mg", "Te", "Mg", "Te", "Mg", "Te", "Mg", "Te", "Mg", "Te", "Mg", "Te"], "positions_A": [[-0.008, -0.022, 1.116], [0.001, 1.624, 3.421], [2.313, 3.269, 3.404], [2.309, 4.928, 1.104], [-0.001, -0.017, 5.675], [-0.001, 1.664, 7.908], [2.31, 3.25, 7.941], [2.31, 4.93, 5.704], [0.001, 6.52, 1.131], [-0.029, 8.147, 3.404], [2.308, 9.768, 3.416], [2.333, 11.424, 1.113], [0.001, 6.52, 5.675], [-0.001, 8.174, 7.942], [2.308, 9.772, 7.94], [2.309, 11.449, 5.704], [4.615, -0.007, 1.131], [4.616, 1.608, 3.404], [6.92, 3.269, 3.404], [6.924, 4.925, 1.103], [4.617, -0.011, 5.676], [4.616, 1.643, 7.941], [6.92, 3.25, 7.94], [6.923, 4.927, 5.705], [4.616, 6.52, 1.132], [4.645, 8.143, 3.406], [6.922, 9.783, 3.407], [6.89, 11.407, 1.134], [4.617, 6.52, 5.676], [4.616, 8.171, 7.942], [6.922, 9.778, 7.94], [6.923, 11.43, 5.674]]}}, "superlattice_before_relaxing": {"cell_A": [[9.231, 0.0, 0.0], [0.0, 13.054, 0.0], [0.0, 0.0, 36.613]], "symbols": ["In", "Sb", "In", "Sb", "In", "Sb", "In", "Sb", "In", "Sb", "In", "Sb", "In", "Sb", "In", "Sb", "In", "Sb", "In", "Sb", "In", "Sb", "In", "Sb", "In", "Sb", "In", "Sb", "In", "Sb", "In", "Sb", "In", "Sb", "In", "Sb", "In", "Sb", "In", "Sb", "In", "Sb", "In", "Sb", "In", "Sb", "In", "Sb", "In", "Sb", "In", "Sb", "In", "Sb", "In", "Sb", "In", "Sb", "In", "Sb", "In", "Sb", "In", "Sb", "Cd", "Te", "Cd", "Te", "Mg", "Te", "Mg", "Te", "Mg", "Te", "Cd", "Te", "Mg", "Te", "Mg", "Te", "Mg", "Te", "Cd", "Te", "Mg", "Te", "Mg", "Te", "Mg", "Te", "Mg", "Te", "Mg", "Te", "Mg", "Te", "Cd", "Te", "Cd", "Te", "Mg", "Te", "Mg", "Te", "Mg", "Te", "Cd", "Te", "Mg", "Te", "Mg", "Te", "Mg", "Te", "Cd", "Te", "Mg", "Te", "Mg", "Te", "Mg", "Te", "Mg", "Te", "Mg", "Te", "Mg", "Te"], "positions_A": [[0.0, 0.0, 1.154], [0.0, 1.632, 3.461], [2.308, 3.264, 3.461], [2.308, 4.895, 1.154], [0.0, 0.0, 5.769], [0.0, 1.632, 8.077], [2.308, 3.264, 8.077], [2.308, 4.895, 5.769], [0.0, 0.0, 10.384], [0.0, 1.632, 12.692], [2.308, 3.264, 12.692], [2.308, 4.895, 10.384], [0.0, 0.0, 15.0], [0.0, 1.632, 17.307], [2.308, 3.264, 17.307], [2.308, 4.895, 15.0], [0.0, 6.527, 1.154], [0.0, 8.159, 3.461], [2.308, 9.79, 3.461], [2.308, 11.422, 1.154], [0.0, 6.527, 5.769], [0.0, 8.159, 8.077], [2.308, 9.79, 8.077], [2.308, 11.422, 5.769], [0.0, 6.527, 10.384], [0.0, 8.159, 12.692], [2.308, 9.79, 12.692], [2.308, 11.422, 10.384], [0.0, 6.527, 15.0], [0.0, 8.159, 17.307], [2.308, 9.79, 17.307], [2.308, 11.422, 15.0], [4.615, 0.0, 1.154], [4.615, 1.632, 3.461], [6.923, 3.264, 3.461], [6.923, 4.895, 1.154], [4.615, 0.0, 5.769], [4.615, 1.632, 8.077], [6.923, 3.264, 8.077], [6.923, 4.895, 5.769], [4.615, 0.0, 10.384], [4.615, 1.632, 12.692], [6.923, 3.264, 12.692], [6.923, 4.895, 10.384], [4.615, 0.0, 15.0], [4.615, 1.632, 17.307], [6.923, 3.264, 17.307], [6.923, 4.895, 15.0], [4.615, 6.527, 1.154], [4.615, 8.159, 3.461], [6.923, 9.79, 3.461], [6.923, 11.422, 1.154], [4.615, 6.527, 5.769], [4.615, 8.159, 8.077], [6.923, 9.79, 8.077], [6.923, 11.422, 5.769], [4.615, 6.527, 10.384], [4.615, 8.159, 12.692], [6.923, 9.79, 12.692], [6.923, 11.422, 10.384], [4.615, 6.527, 15.0], [4.615, 8.159, 17.307], [6.923, 9.79, 17.307], [6.923, 11.422, 15.0], [9.223, 13.032, 19.578], [0.001, 1.624, 21.882], [2.313, 3.269, 21.865], [2.309, 4.928, 19.565], [9.229, 13.037, 24.136], [9.23, 1.664, 26.369], [2.31, 3.25, 26.402], [2.31, 4.93, 24.165], [0.001, 6.52, 19.592], [9.202, 8.147, 21.865], [2.308, 9.768, 21.878], [2.333, 11.424, 19.574], [0.001, 6.52, 24.136], [9.23, 8.174, 26.403], [2.308, 9.772, 26.401], [2.309, 11.449, 24.165], [4.615, 13.047, 19.592], [4.616, 1.608, 21.866], [6.92, 3.269, 21.865], [6.924, 4.925, 19.564], [4.617, 13.043, 24.137], [4.616, 1.643, 26.403], [6.92, 3.25, 26.401], [6.923, 4.927, 24.166], [4.616, 6.52, 19.593], [4.645, 8.143, 21.867], [6.922, 9.783, 21.869], [6.89, 11.407, 19.595], [4.617, 6.52, 24.138], [4.616, 8.171, 26.403], [6.922, 9.778, 26.401], [6.923, 11.43, 24.135], [9.223, 13.032, 28.653], [0.001, 1.624, 30.958], [2.313, 3.269, 30.941], [2.309, 4.928, 28.641], [9.229, 13.037, 33.212], [9.23, 1.664, 35.445], [2.31, 3.25, 35.478], [2.31, 4.93, 33.241], [0.001, 6.52, 28.668], [9.202, 8.147, 30.941], [2.308, 9.768, 30.954], [2.333, 11.424, 28.65], [0.001, 6.52, 33.212], [9.23, 8.174, 35.479], [2.308, 9.772, 35.477], [2.309, 11.449, 33.241], [4.615, 13.047, 28.668], [4.616, 1.608, 30.942], [6.92, 3.269, 30.941], [6.924, 4.925, 28.64], [4.617, 13.043, 33.213], [4.616, 1.643, 35.479], [6.92, 3.25, 35.477], [6.923, 4.927, 33.242], [4.616, 6.52, 28.669], [4.645, 8.143, 30.943], [6.922, 9.783, 30.944], [6.89, 11.407, 28.671], [4.617, 6.52, 33.214], [4.616, 8.171, 35.479], [6.922, 9.778, 35.477], [6.923, 11.43, 33.211]]}, "superlattice_after_relaxing": {"cell_A": [[9.231, 0.0, 0.0], [0.0, 13.054, 0.0], [0.0, 0.0, 36.613]], "symbols": ["In", "Sb", "In", "Sb", "In", "Sb", "In", "Sb", "In", "Sb", "In", "Sb", "In", "Sb", "In", "Sb", "In", "Sb", "In", "Sb", "In", "Sb", "In", "Sb", "In", "Sb", "In", "Sb", "In", "Sb", "In", "Sb", "In", "Sb", "In", "Sb", "In", "Sb", "In", "Sb", "In", "Sb", "In", "Sb", "In", "Sb", "In", "Sb", "In", "Sb", "In", "Sb", "In", "Sb", "In", "Sb", "In", "Sb", "In", "Sb", "In", "Sb", "In", "Sb", "Cd", "Te", "Cd", "Te", "Mg", "Te", "Mg", "Te", "Mg", "Te", "Cd", "Te", "Mg", "Te", "Mg", "Te", "Mg", "Te", "Cd", "Te", "Mg", "Te", "Mg", "Te", "Mg", "Te", "Mg", "Te", "Mg", "Te", "Mg", "Te", "Cd", "Te", "Cd", "Te", "Mg", "Te", "Mg", "Te", "Mg", "Te", "Cd", "Te", "Mg", "Te", "Mg", "Te", "Mg", "Te", "Cd", "Te", "Mg", "Te", "Mg", "Te", "Mg", "Te", "Mg", "Te", "Mg", "Te", "Mg", "Te"], "positions_A": [[0.0, -0.031, 1.26], [0.0, 1.733, 3.456], [2.308, 3.374, 3.435], [2.308, 4.896, 1.066], [-0.0, 0.082, 5.753], [-0.0, 1.711, 8.064], [2.307, 3.343, 8.071], [2.308, 4.976, 5.763], [-0.001, 0.078, 10.371], [-0.001, 1.711, 12.679], [2.307, 3.346, 12.693], [2.307, 4.974, 10.382], [-0.001, 0.094, 14.995], [-0.003, 1.676, 17.327], [2.328, 3.249, 17.198], [2.308, 4.998, 14.99], [0.0, 6.495, 1.256], [0.0, 8.258, 3.454], [2.308, 9.9, 3.436], [2.308, 11.426, 1.07], [-0.0, 6.61, 5.755], [-0.0, 8.237, 8.068], [2.307, 9.869, 8.072], [2.308, 11.502, 5.763], [-0.001, 6.607, 10.379], [-0.001, 8.239, 12.69], [2.307, 9.874, 12.694], [2.307, 11.501, 10.381], [-0.001, 6.639, 15.021], [-0.0, 8.162, 17.389], [2.309, 9.756, 17.197], [2.311, 11.518, 14.997], [4.616, -0.031, 1.257], [4.615, 1.732, 3.455], [6.923, 3.374, 3.436], [6.923, 4.897, 1.069], [4.615, 0.082, 5.754], [4.615, 1.71, 8.068], [6.923, 3.343, 8.071], [6.923, 4.976, 5.764], [4.615, 0.079, 10.378], [4.615, 1.711, 12.688], [6.922, 3.346, 12.692], [6.922, 4.974, 10.381], [4.614, 0.112, 15.018], [4.615, 1.628, 17.393], [6.9, 3.25, 17.193], [6.92, 5.0, 14.987], [4.615, 6.495, 1.257], [4.615, 8.258, 3.454], [6.923, 9.9, 3.432], [6.924, 11.425, 1.065], [4.615, 6.61, 5.754], [4.615, 8.237, 8.067], [6.922, 9.87, 8.072], [6.923, 11.501, 5.761], [4.615, 6.607, 10.377], [4.614, 8.241, 12.685], [6.922, 9.874, 12.698], [6.923, 11.5, 10.383], [4.614, 6.64, 15.012], [4.614, 8.155, 17.383], [6.92, 9.756, 17.205], [6.918, 11.518, 15.004], [9.22, 13.042, 19.534], [-0.001, 1.538, 21.926], [2.309, 3.178, 21.895], [2.309, 4.872, 19.604], [9.224, 12.958, 24.174], [9.229, 1.611, 26.383], [2.314, 3.189, 26.407], [2.31, 4.873, 24.179], [0.0, 6.475, 19.617], [9.201, 8.072, 21.908], [2.309, 9.691, 21.888], [2.321, 11.377, 19.596], [-0.001, 6.454, 24.176], [9.229, 8.119, 26.42], [2.308, 9.701, 26.399], [2.31, 11.385, 24.174], [4.622, 12.987, 19.614], [4.616, 1.522, 21.908], [6.922, 3.18, 21.893], [6.922, 4.87, 19.599], [4.623, 12.968, 24.181], [4.617, 1.589, 26.418], [6.916, 3.188, 26.408], [6.921, 4.869, 24.18], [4.616, 6.478, 19.618], [4.651, 8.073, 21.908], [6.927, 9.702, 21.89], [6.906, 11.352, 19.627], [4.617, 6.457, 24.174], [4.617, 8.116, 26.419], [6.922, 9.712, 26.397], [6.922, 11.362, 24.142], [9.224, 12.975, 28.664], [0.0, 1.555, 30.981], [2.314, 3.204, 30.926], [2.309, 4.875, 28.633], [9.224, 12.945, 33.221], [9.23, 1.585, 35.455], [2.308, 3.195, 35.462], [2.309, 4.866, 33.223], [-0.0, 6.463, 28.67], [9.201, 8.08, 30.946], [2.312, 9.703, 30.931], [2.339, 11.367, 28.633], [-0.0, 6.44, 33.208], [9.229, 8.12, 35.453], [2.308, 9.724, 35.469], [2.31, 11.379, 33.219], [4.622, 12.988, 28.665], [4.616, 1.534, 30.948], [6.917, 3.205, 30.927], [6.923, 4.872, 28.633], [4.623, 12.951, 33.212], [4.617, 1.586, 35.449], [6.924, 3.194, 35.468], [6.923, 4.861, 33.228], [4.617, 6.463, 28.671], [4.65, 8.075, 30.951], [6.924, 9.715, 30.926], [6.89, 11.344, 28.661], [4.617, 6.44, 33.214], [4.617, 8.122, 35.456], [6.924, 9.732, 35.456], [6.923, 11.356, 33.178]]}, "run_times": ["r²SCAN+rVV10 relaxation of a strained layer in VASP, 2 runs (4 to 32 atoms): 134 to 7,936 s each on 16 vCPUs (AMD EPYC).", "r²SCAN and HSE06 levels of a strained layer in VASP, 2 runs (4 to 32 atoms): 279 to 2,539 s each on 16 vCPUs (AMD EPYC).", "r²SCAN levels of a strained layer, without and with spin–orbit coupling, in VASP, 2 runs (4 to 32 atoms): 91 to 818 s each on 16 vCPUs (AMD EPYC, Intel Xeon).", "r²SCAN relaxation of the superlattice in VASP (128 atoms): 3,717 s on 60 vCPUs (AMD EPYC)."]}